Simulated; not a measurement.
{"formula": "AgMnP2S6", "space_group": "C2", "property": "magnetic ground state among collinear orders", "method": {"name": "r²SCAN+rVV10", "program": "dft", "known_error": "On insulators without a U in our tests, it told rightly whether a magnet has a net moment or is an antiferromagnet in 124 of 135, missed measured ordered moments by 0.4 μB on average, and gave an order to 9 of 22 that really have none. Its competing phases and elements may have used one too. Put on one zero, their energies agreed within 0.13 meV per atom in nine of ten, but about one magnetic run in fifty ended in another state."}, "notes": ["The moments are spins alone, and a site's is that within a sphere whose radius is about 0.4 of its atom's shortest bond.", "A label such as S1 counts that element's sites, in the structure's order."], "caution": "Some of these results are doubtful; see the notes after them.", "structure": {"cell": {"a": 5.968, "b": 10.615, "c": 6.728, "beta": 104.98}, "sites": [["Ag", "2a", 0, 0, 0], ["Mn", "2a", 0, 0.6768, 0], ["P", "4c", 0.0562, 0.3384, 0.1695], ["S", "4c", 0.2208, 0.5032, 0.2541], ["S", "4c", 0.2351, 0.6829, 0.7574], ["S", "4c", 0.2421, 0.3199, 0.7429]], "relaxed_in": "r²SCAN+rVV10", "starting_structure": "a calculated one, made by putting other elements into a structure from the Materials Project or the Crystallography Open Database and relaxing it with the learned potential PET-OMat"}, "values": {"magnetic_order": "antiferromagnetic", "kind_of_order_is_decided_in_this_method": true, "net_moment_μB_per_formula_unit": 0.0, "site_moments_μB": {"Ag": [0.06, -0.06], "Mn": [3.85, -3.85], "S1": [0.04, -0.04]}, "list_of_orders": [{"order": "parallel spins", "energy_meV_per_magnetic_atom": 0}, {"order": "the ground state's order (spins opposed in none of the Mn–Mn pairs at 5.99 Å, all at 6.08 Å and all at 6.74 Å)", "energy_meV_per_magnetic_atom": 3.4}, {"order": "spins opposed in none of the Mn–Mn pairs at 5.99 Å, all at 6.08 Å and none at 6.74 Å", "energy_meV_per_magnetic_atom": 6.0}, {"order": "spins opposed in none of the Mn–Mn pairs at 5.99 Å, none at 6.08 Å and all at 6.74 Å", "energy_meV_per_magnetic_atom": 12.9}, {"order": "spins opposed in all of the Mn–Mn pairs at 5.99 Å, half at 6.08 Å and all at 6.74 Å", "energy_meV_per_magnetic_atom": 13.5}]}, "ground_state": {"method": "r²SCAN+rVV10", "program": "dft", "energy_above_hull_meV_per_atom": 9}, "notes_on_the_results": {"notes": ["By their coarse meshes of k-points, the list's energies can be several meV off.", "In a separate calculation of its elastic constants at 0 K, a strain lowered the structure's energy, so it came out mechanically unstable. These values are for it undistorted.", "Spins are parallel out to 5.97 Å, and opposed in all of the Mn–Mn pairs at 6.09 Å and in all at 6.73 Å.", "This is the lowest state found from 11 collinear starts. The list's distances and energies, per Mn, are from rougher runs with fewer k-points, on the structure relaxed from parallel spins. With the two compared states relaxed and with the full k-points, this state lies 3.3 meV per Mn below parallel spins. The list leaves out further states, from +17.4 up.", "Calculated moments can open a gap as narrow as this crystal's in one that is really a metal, as r²SCAN's do in TaSe₂, though a real gap may also be wider."]}}